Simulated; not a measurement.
{"material": "amorphous Zr₄₈Al₃₂Hf₂₀ oxide", "nominal_atomic_percent": {"Al": 11.27, "Hf": 7.04, "O": 64.79, "Zr": 16.9}, "how_its_cells_were_made": "The learned potential PET-MAD-S 1.6 cooled 6 melts of about 100 atoms (starting temperature 3300 to 4100 K) at 74 to 91 K/ps, with its pressure corrected to DFT's, to 45% of their starting temperature, and then to 300 K in a few ps. VASP, in r²SCAN+rVV10 without spin, then relaxed each glass's atoms and volume at 0 K. Springs kept the hot anions from pairing. So fast a quench leaves more disorder than a real glass has, and the composition may really crystallise or unmix.", "cell": "Number 5 of 6. One cell's values scatter about the glass's.", "atoms_in_the_cell": {"Al": 10, "Hf": 7, "O": 63, "Zr": 17}, "structure": {"method": "A learned potential's quench, last relaxed in r²SCAN+rVV10 by our DFT code.", "cubic_cell_side_angstrom": 10.491, "positions_angstrom": {"Al": [[8.72, 6.04, 1.67], [2.77, 10.48, 10.3], [8.03, 8.8, 10.32], [4.02, 1.76, 2.19], [8.93, 6.38, 9.03], [4.25, 8.01, 3.98], [0.62, 4.83, 3.3], [0.95, 5.37, 0.76], [8.04, 1.76, 7.21], [1.81, 2.88, 0.35]], "Hf": [[4.26, 4.66, 10.48], [1.11, 7.86, 4.74], [3.05, 0.0, 5.75], [3.72, 7.72, 0.85], [0.27, 9.09, 7.53], [3.49, 5.11, 5.02], [5.61, 0.18, 10.05]], "O": [[5.64, 8.91, 4.77], [4.09, 0.35, 1.1], [2.14, 4.52, 9.94], [1.46, 1.15, 0.78], [1.27, 9.92, 9.31], [4.62, 3.83, 3.66], [0.93, 3.84, 1.62], [4.11, 6.52, 9.63], [2.8, 1.39, 3.45], [7.47, 8.05, 6.61], [0.3, 9.09, 3.41], [6.09, 4.44, 0.76], [9.85, 5.88, 7.51], [5.27, 6.37, 4.29], [2.72, 1.73, 6.87], [3.79, 1.11, 9.22], [7.57, 6.32, 2.96], [1.92, 6.82, 0.83], [5.21, 6.63, 7.12], [10.41, 5.87, 9.93], [10.42, 6.1, 2.14], [2.88, 9.36, 4.08], [4.63, 3.85, 6.21], [7.64, 5.12, 8.85], [9.79, 3.87, 3.93], [2.05, 4.31, 4.14], [4.85, 8.44, 2.37], [9.95, 8.58, 5.81], [0.19, 6.07, 4.76], [5.16, 3.83, 8.8], [0.92, 3.98, 6.79], [2.04, 8.63, 6.48], [6.35, 1.84, 0.28], [0.9, 2.4, 9.2], [9.0, 1.95, 0.83], [7.14, 3.5, 3.5], [0.9, 0.34, 5.78], [9.46, 8.15, 8.85], [4.92, 1.0, 5.82], [7.64, 5.42, 5.8], [7.91, 0.29, 6.17], [2.09, 9.2, 1.11], [6.78, 2.9, 6.64], [2.86, 6.91, 4.23], [3.94, 9.04, 9.75], [8.3, 7.08, 0.28], [8.55, 2.22, 8.85], [9.92, 0.41, 7.93], [6.85, 9.22, 9.04], [9.38, 2.57, 6.27], [8.55, 4.32, 1.32], [6.88, 9.64, 1.0], [4.3, 9.39, 7.07], [9.58, 9.62, 0.39], [10.34, 1.12, 3.27], [4.29, 5.88, 1.66], [1.52, 7.5, 8.66], [3.51, 3.0, 1.0], [5.42, 1.25, 3.15], [6.2, 0.94, 8.16], [8.0, 8.89, 3.78], [7.85, 0.94, 3.6], [2.7, 5.95, 6.9]], "Zr": [[10.07, 0.97, 9.94], [0.6, 8.19, 10.44], [5.82, 2.56, 4.73], [6.25, 4.96, 7.32], [9.58, 4.64, 5.85], [3.61, 7.64, 7.91], [7.59, 3.3, 10.31], [1.55, 0.11, 2.68], [0.71, 1.98, 7.12], [4.61, 2.15, 7.66], [6.39, 9.64, 6.95], [1.24, 5.39, 8.19], [5.96, 5.06, 2.68], [8.86, 2.55, 2.75], [7.13, 7.29, 4.85], [6.41, 9.96, 2.92], [9.34, 10.27, 4.55]]}}, "density": {"method": "The volume that VASP's r²SCAN+rVV10 gave after the learned potential's quench.", "known_error": "It was 4% from the measured density (root mean square) in 45 oxide glasses and dense films.", "g_per_cm3": 5.87}, "thermal_conductivity": {"method": "Calculated by the harmonic theory of Allen and Feldman, in r²SCAN+rVV10 without spin, by our plane-wave PAW DFT code. That relaxed the cell's atoms again at its volume, to 0.003 eV/Å, and found its force constants by perturbation theory, at 500 eV and Γ. They were interpolated to 4×4×4 wavevectors, with the long-ranged forces of the Born charges. A mode's diffusivity sums its couplings to the others by the heat flux, and we gave that sum's delta function a Gaussian's standard deviation of 1.3 meV, which is four spacings of the lower half of the modes. The modes have Bose–Einstein statistics, and the structure is frozen at every temperature. Anharmonicity, the long free paths of sound waves, any electrons' heat and a film's interfaces are left out.", "known_error": "It usually reads low, and it failed its check on films. For about 55 bulk oxide glasses at room temperature, it gave a median 0.8 of the measured value, and 0.65 to 1.1 for eight in ten. About a quarter of those were measured as diffusivities, which we multiplied by our own heat capacities. For 19 oxide and nitride films the median was 0.8 too, but that range was 0.5 to 1.6, and it predicted the changes between one laboratory's films no better than assuming none. In–Zn and In–Ga–Zn oxides read 0.45 to 0.75, and no oxide of Hf or Zr could be checked. Other temperatures are nearly unchecked, and the cold values can be much lower still, as Si₃N₄'s was at 100 K.", "at_300_k_w_per_m_k": 0.977, "along_x_y_and_z_at_300_k_w_per_m_k": [0.952, 1.04, 0.941], "by_temperature_w_per_m_k": {"100 K": 0.434, "150 K": 0.635, "200 K": 0.787, "250 K": 0.897, "300 K": 0.977, "400 K": 1.08, "500 K": 1.13, "600 K": 1.17}}, "dielectric_response": {"method": "Perturbation theory in r²SCAN+rVV10 by our DFT code, on a shifted 2×2×2 mesh, with the ions' part from the harmonic modes at Γ. One soft mode can dominate that part in a cell.", "known_error": "These weren't themselves checked against measurements. In 356 oxide cells both constants were a median 2% above those of a method in VASP, whose static constant erred by about 25% against measured oxides. That one was 1.6 to 1.8 times too high for five of nine films with much La or Zr, and only 0.4 to 0.6 of the four highest measured constants, those of Nb₂O₅, SrTa₂O₆, LaLuO₃ and a bismuth borate.", "electronic_dielectric_constant": 4.15, "static_dielectric_constant": 16.5, "mean_born_charges_e": {"Al": 3.05, "Hf": 4.77, "O": -2.36, "Zr": 4.98}}, "run_times": ["r²SCAN+rVV10 relaxation, perturbation theory with a field and Allen–Feldman sums in our DFT code (97 atoms): 468 s on 16 vCPUs (AMD EPYC)."]}